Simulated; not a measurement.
{"formula": "SrZnFe(PO4)2", "space_group": "P-1", "property": "altermagnetism and spin splitting", "method": {"name": "r²SCAN+U (U = 2.5 eV on Fe)", "program": "dft", "known_error": "Its classing of a given order agreed with a second analysis for all 137 antiferromagnets in our tests, so it is as sure as the calculated order and structure."}, "notes": ["The remaining notes are on the crystal's structure and ground state.", "In our tests on oxides, the gap in r²SCAN with a U missed measured ones by 0.5 eV on average, and was about as often too wide as too narrow.", "r²SCAN+U can choose the wrong magnetic order, or give one to a crystal that really has none."], "values": {"is_altermagnet": false, "largest_spin_moment_within_a_sphere_μB": 3.42}, "structure": {"cell": {"a": 5.466, "b": 6.814, "c": 9.399, "alpha": 107.44, "beta": 105.84, "gamma": 98.02}, "sites": [["Sr", "2i", 0.1946, 0.2478, 0.4498], ["Zn", "2i", 0.3543, 0.2454, 0.86], ["Fe", "2i", 0.0721, 0.786, 0.9448], ["P", "2i", 0.1655, 0.6913, 0.2721], ["P", "2i", 0.4581, 0.7775, 0.7989], ["O", "2i", 0.0217, 0.3041, 0.8869], ["O", "2i", 0.1027, 0.8475, 0.4034], ["O", "2i", 0.1017, 0.4645, 0.2698], ["O", "2i", 0.262, 0.9244, 0.8094], ["O", "2i", 0.2574, 0.0857, 0.1389], ["O", "2i", 0.389, 0.6315, 0.6298], ["O", "2i", 0.4262, 0.6586, 0.9144], ["O", "2i", 0.4555, 0.7581, 0.286]], "relaxed_in": "r²SCAN+U (U = 2.5 eV on Fe)", "starting_structure": "a calculated one from the Materials Project"}, "ground_state": {"method": "r²SCAN+U", "program": "dft", "energy_above_hull_meV_per_atom": 9, "magnetic_order": "antiferromagnetic"}, "notes_on_the_results": {"notes": ["In the calculated order, spins are parallel out to 3.08 Å, and opposed in all of the Fe–Fe pairs at 4.35 Å and in all at 4.82 Å. The real crystal's pattern can be another.", "It isn't an altermagnet, since a translation takes one spin's atoms to the other's, which makes the two spins' bands the same at every k-point. None of the orders that were searched is one."]}}